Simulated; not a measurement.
{"formula": "RbGd2CuSe4", "space_group": "Cmcm", "property": "effective masses", "method": {"name": "r²SCAN+rVV10 without spin–orbit coupling or phonons, as the bare bands' conductivity masses, averaged over each edge's carriers at 300 K", "program": "The DFT code and BoltzTraP2 26.3.1", "known_error": "We have no test on magnets, whose masses depend strongly on the functional."}, "notes": ["A carrier's mass is the harmonic mean over directions.", "The distance to the next band is the least at one k-point, among the states within 0.1 eV of the edge.", "Spin–orbit coupling on its heavy atoms can change the masses markedly.", "The moments are held in their order, which a real crystal may have lost at 300 K. Another order, even of nearly the same energy, can halve or double a heavy mass.", "Coordinates of k are in the reciprocal axes of the conventional cell.", "The remaining notes are on the crystal's structure and ground state.", "r²SCAN+rVV10 can choose the wrong magnetic order, or give one to a crystal that really has none."], "caution": "The crystal's structure or ground state is in some doubt; see the notes after the results.", "values": {"electron_mass_mₑ": 0.73, "electron_masses_by_direction_mₑ": {"along a": 0.34, "along b": 1.2, "along c": 3.0}, "electron_density_of_states_mass_mₑ": 1.0, "effective_density_of_conduction_states_at_300_K_per_cm3": 2.6e+19, "conduction_bottom_at": "zone-boundary point k = (0, 1, 0)", "distance_to_the_next_conduction_band_of_its_spin_eV": 0.0, "hole_mass_mₑ": 0.85, "hole_masses_by_direction_mₑ": {"along a": 0.4, "along c": 1.4, "along b": 3.3}, "hole_density_of_states_mass_mₑ": 1.1, "effective_density_of_valence_states_at_300_K_per_cm3": 2.7e+19, "valence_top_at": "Γ", "distance_to_the_next_valence_band_of_its_spin_eV": 0.07}, "structure": {"cell": {"a": 4.139, "b": 14.245, "c": 14.341}, "sites": [["Rb", "4c", 0, 0.1089, 0.25], ["Gd", "8f", 0, 0.3655, 0.0627], ["Cu", "4c", 0, 0.8372, 0.25], ["Se", "4a", 0, 0, 0], ["Se", "4c", 0, 0.4293, 0.25], ["Se", "8f", 0, 0.2633, 0.6117]], "relaxed_in": "r²SCAN+rVV10", "starting_structure": "a measured one from the Crystallography Open Database"}, "ground_state": {"method": "r²SCAN+rVV10", "program": "dft", "energy_above_hull_meV_per_atom": 0, "magnetic_order": "antiferromagnetic"}, "notes_on_the_results": {"notes": ["The remaining notes are on the crystal's structure and ground state.", "At its size, the gap in r²SCAN+rVV10 is typically 20 to 40% too narrow, by our tests, and can be under half the real one."]}, "run_times": {"this_property": ["r²SCAN+rVV10 single point with band energies, 6 runs (16 atoms, 96 k-points, spin-polarised): from 59 s (bands at 40 k-points) to 3.7 min (bands at 320 k-points) on 16 vCPUs (AMD EPYC), summing to 14 min.", "BoltzTraP2, band interpolation and Boltzmann transport (16 atoms, 12 bands, 482 irreducible k-points): 25 s on 4 vCPUs (AMD EPYC).", "Together these used 3.9 vCPU-hours."]}}